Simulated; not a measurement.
{"material": "Cr₃Ge on β-Ga₂O₃(001)", "family": "contacts to zinc oxide and gallium oxide", "design": {"semiconductor": "beta-Ga2O3", "face": "(001)", "contact": "Cr3Ge"}, "name": "Cr₃Ge on β-Ga₂O₃(001)", "semiconductor": "beta-Ga2O3", "semiconductor_face": "(001)", "contact": "Cr3Ge", "contact_structure": "A15", "contact_space_group": "Pm-3n", "spin": "none, so any magnetic order is left out", "terminating_element": null, "segregated_element": null, "method": "Periodic cells of alternating semiconductor and contact, each with two interfaces and its own orientation of the contact, which takes the strain. The learned potential PET-MAD chose each cell's endings and arrangement. The DFT code then relaxed all but the semiconductor's middle in r²SCAN (PAW, 480 eV). A barrier joins r²SCAN's Fermi level to the bulk's HSE06 band edges through the electrostatic potential in that middle. It and the interface energy are means of the cell's two interfaces. The interface energy is against the bulk semiconductor and the strained contact, whose strain energy is the learned potential's, at the chemical potentials given, which are in the middle of any range that is left free, and against the pure element for any added atoms. That with no reservoir has each cell at the potentials that favour it least, of those that the two crystals allow. A relaxation has settled once its forces are under 0.12 eV/Å and the next step promises under 0.03 eV, or once they are under 0.35 eV/Å and two steps have gained under 0.03 eV.", "check_against_measurements": {"summary": "This method failed its comparison with measurements on such contacts. Against published electron barriers of 28 contacts on ZnO and β-Ga₂O₃, it was 0.57 eV off (root mean square), and 0.28 eV too low on average. The difference between two contacts was 0.75 eV off, which is worse than the 0.25 eV of predicting none, as it makes barriers vary with the metal far more than measured ones do. Compounds and interface energies are unchecked. That comparison came before the search was made to favour stoichiometric faces, and a rerun of most of its cases was still worse than predicting none. The calculated gaps of ZnO and β-Ga₂O₃ are only 2.50 and 4.19 eV, against a measured 3.35 (as quoted in Allen's thesis, University of Canterbury, 2008) and 4.88 (as quoted by Mock et al., Physical Review B 96, 245205, 2017), so hole barriers are probably too low. So these values are this method's, and aren't known to be a real contact's.", "properties": {}}, "notes": ["with one cell, the barrier is that of the arrangement found, and another search could give a different one", "every interface is clean and at 0 K; the search lets the outer 3 to 4 Å of each crystal mix, which for a reactive metal can take up most or all of the contact, as that may be only 11 Å thick", "the search is short and can miss the lowest arrangement, and the barriers have no image lowering or band bending", "the k-mesh is shifted to leave out the zone's centre, so states at a band's very edge aren't sampled; a negative barrier means that the Fermi level lies in the band, and its size is rough", "in choosing the cells, any more or less O than a stoichiometric face has was priced at whichever end of the semiconductor's range of chemical potentials favours it least"], "caution": "Some of these results are doubtful; see the notes after them.", "electron_barrier_eV": 0.72, "hole_barrier_eV": 3.47, "hse06_band_gap_eV": 4.19, "interface_energy_J_per_m2": 2.06, "interface_energy_with_no_reservoir_J_per_m2": 2.1, "values_are": "means over the cells", "cells_without_a_result": 0, "barrier_standard_error_eV": 0.27, "barrier_standard_error_is": "from the 0.27 eV by which such a contact's cells usually scatter", "chemical_potentials_against_the_elements_eV": {"Ga": -2.61, "O": -1.74, "Cr": -0.07, "Ge": -0.22}, "cells": [{"contact_face": "(110)", "contact_strains_percent": [0.2, -4.7], "area_angstrom2": 55.9, "formula": "Cr44Ga48Ge16O72", "electron_barrier_eV": 0.72, "hole_barrier_eV": 3.47, "interface_energy_J_per_m2": 2.06, "k_mesh": [4, 4, 1], "largest_force_eV_per_angstrom": 0.044, "relaxation_settled": true, "thickest_mixed_layer_angstrom": 0.0, "contact_atoms": 60, "contact_atoms_over_3.6_angstrom_from_the_semiconductors": 40, "structure_from_the_learned_potential": {"lattice_angstrom": [[4.557, 6.128, 0.0], [-4.557, 6.128, 0.0], [-3.036, -1.776, 35.855]], "species": ["Cr", "Cr", "Cr", "Cr", "Cr", "Cr", "Cr", "Cr", "Cr", "Cr", "Cr", "Cr", "Ge", "Ge", "Ge", "Ge", "Cr", "Cr", "Cr", "Cr", "O", "O", "O", "Ga", "Ga", "Ga", "O", "O", "O", "Ga", "Ga", "Ga", "O", "O", "O", "O", "O", "O", "Ga", "Ga", "Ga", "O", "O", "O", "Ga", "Ga", "Ga", "O", "O", "O", "O", "O", "O", "Ga", "Ga", "Ga", "O", "O", "O", "Ga", "Ga", "Ga", "O", "O", "O", "O", "O", "O", "Ga", "Ga", "Ga", "O", "O", "O", "Ga", "Ga", "Ga", "O", "O", "O", "O", "O", "O", "Ga", "Ga", "Ga", "O", "O", "O", "Ga", "Ga", "Ga", "O", "O", "O", "O", "O", "O", "Ga", "Ga", "Ga", "O", "O", "O", "Ga", "Ga", "Ga", "O", "O", "O", "O", "O", "O", "Ga", "Ga", "Ga", "O", "O", "O", "Ga", "Ga", "Ga", "O", "O", "O", "O", "O", "O", "Ga", "Ga", "Ga", "O", "O", "O", "Ga", "Ga", "Ga", "O", "O", "O", "Cr", "Cr", "Cr", "Cr", "Ge", "Ge", "Ge", "Ge", "Cr", "Cr", "Cr", "Cr", "Cr", "Cr", "Cr", "Cr", "Cr", "Cr", "Cr", "Cr", "Ge", "Ge", "Ge", "Ge", "Cr", "Cr", "Cr", "Cr", "Cr", "Cr", "Cr", "Cr", "Cr", "Cr", "Cr", "Cr", "Ge", "Ge", "Ge", "Ge"], "cartesian_positions_angstrom": [[2.276, 7.916, -15.492], [-2.274, 7.917, -15.491], [0.002, 3.378, -15.457], [0.003, 9.52, -15.433], [-1.125, 5.614, -14.658], [1.128, 5.615, -14.658], [-3.437, 5.611, -14.619], [3.44, 5.61, -14.62], [0.001, 7.874, -13.893], [2.298, 3.474, -13.815], [-2.295, 3.475, -13.813], [0.001, 1.691, -13.81], [2.256, 7.283, -13.065], [-2.255, 7.284, -13.064], [0.002, 3.966, -12.868], [-0.001, 10.082, -12.754], [0.001, 6.273, -12.356], [-2.277, 5.042, -12.249], [2.284, 5.044, -12.248], [0.004, 0.203, -12.187], [-3.153, 6.112, -10.741], [3.151, 6.116, -10.74], [0.0, 6.416, -10.585], [-1.529, 3.456, -10.32], [1.53, 3.457, -10.319], [0.0, 9.473, -10.204], [0.001, 2.367, -10.02], [-1.558, 8.482, -9.911], [1.558, 8.482, -9.909], [-1.543, 6.619, -9.431], [1.541, 6.62, -9.43], [-0.001, 0.474, -9.406], [-1.517, 4.718, -8.85], [1.514, 4.718, -8.85], [-0.001, 10.775, -8.832], [-3.054, 6.759, -8.13], [3.053, 6.76, -8.129], [0.0, 6.762, -8.074], [-0.001, 4.847, -7.435], [3.034, 4.811, -7.427], [-3.036, 4.811, -7.427], [-0.0, 2.928, -7.168], [-1.522, 9.045, -7.128], [1.52, 9.045, -7.127], [3.044, 8.091, -6.787], [-3.045, 8.09, -6.788], [-0.001, 8.082, -6.768], [-1.525, 5.195, -6.277], [-0.0, 11.326, -6.283], [1.523, 5.194, -6.277], [3.041, 7.605, -5.036], [-0.0, 7.6, -5.02], [-3.042, 7.605, -5.037], [-1.519, 4.751, -4.484], [0.0, 10.878, -4.484], [1.519, 4.751, -4.484], [-1.519, 9.885, -4.196], [0.0, 3.757, -4.196], [1.519, 9.885, -4.196], [-1.519, 7.976, -3.866], [0.0, 1.848, -3.866], [1.519, 7.976, -3.866], [-1.519, 6.085, -3.178], [0.0, 12.213, -3.178], [1.519, 6.085, -3.178], [3.038, 8.141, -2.462], [0.0, 8.141, -2.462], [-3.038, 8.141, -2.462], [3.038, 6.251, -1.775], [0.0, 6.251, -1.775], [-3.038, 6.251, -1.775], [3.038, 4.341, -1.445], [0.0, 4.341, -1.445], [-3.038, 4.341, -1.445], [-1.519, 3.348, -1.156], [0.0, 9.476, -1.156], [1.519, 3.348, -1.156], [-1.519, 6.604, -0.616], [0.0, 0.476, -0.616], [1.519, 6.604, -0.616], [-1.519, 2.88, 0.616], [0.0, 9.008, 0.616], [1.519, 2.88, 0.616], [-1.519, 6.136, 1.156], [0.0, 0.008, 1.156], [1.519, 6.136, 1.156], [3.038, 5.143, 1.445], [0.0, 5.143, 1.445], [-3.038, 5.143, 1.445], [-1.519, 9.361, 1.775], [0.0, 3.233, 1.775], [1.519, 9.361, 1.775], [-1.519, 7.471, 2.462], [0.0, 1.343, 2.462], [1.519, 7.471, 2.462], [-1.519, 3.399, 3.178], [0.0, 9.527, 3.178], [1.519, 3.399, 3.178], [3.038, 7.636, 3.866], [0.0, 7.636, 3.866], [-3.038, 7.636, 3.866], [3.038, 5.727, 4.196], [0.0, 5.727, 4.196], [-3.038, 5.727, 4.196], [-1.519, 4.734, 4.484], [0.0, 10.861, 4.484], [1.519, 4.734, 4.484], [-1.522, 8.008, 5.037], [0.003, 1.88, 5.037], [1.519, 8.013, 5.02], [-1.514, 4.29, 6.277], [-0.006, 10.417, 6.276], [1.519, 4.286, 6.282], [1.521, 7.531, 6.768], [-1.524, 7.522, 6.788], [0.008, 1.394, 6.788], [3.041, 6.566, 7.125], [-0.0, 6.567, 7.126], [-3.037, 6.556, 7.164], [3.041, 4.673, 7.427], [-0.003, 4.673, 7.427], [-3.039, 4.637, 7.434], [1.52, 8.851, 8.073], [0.015, 2.725, 8.128], [-1.534, 8.853, 8.128], [1.519, 4.836, 8.832], [0.003, 10.894, 8.848], [-1.524, 4.767, 8.85], [1.52, 2.881, 9.406], [-1.495, 2.865, 9.432], [-0.024, 8.994, 9.433], [3.077, 7.131, 9.91], [-0.036, 7.132, 9.912], [-3.037, 7.116, 10.007], [1.521, 6.138, 10.202], [-1.508, 6.031, 10.313], [-0.008, 12.157, 10.313], [1.52, 9.197, 10.586], [0.111, 3.369, 10.741], [-1.629, 9.496, 10.742], [1.527, 3.173, 12.19], [-0.75, 4.457, 12.245], [-0.759, 10.59, 12.248], [1.525, 9.36, 12.354], [1.521, 5.55, 12.757], [-3.035, 5.538, 12.866], [-0.731, 8.349, 13.063], [-0.778, 2.218, 13.066], [-3.033, 7.809, 13.805], [-0.741, 6.032, 13.814], [3.784, 6.028, 13.816], [1.522, 7.758, 13.891], [2.64, 3.891, 14.616], [0.404, 3.892, 14.616], [-1.909, 3.888, 14.656], [0.397, 10.016, 14.656], [1.523, 6.112, 15.434], [-3.034, 6.125, 15.456], [-0.752, 7.714, 15.492], [-0.76, 1.586, 15.494], [1.522, 8.459, 16.303], [1.522, 2.333, 16.272], [-0.755, 5.4, 16.298], [3.801, 5.399, 16.299], [-3.034, 4.662, 17.111], [1.523, 4.653, 17.115], [-0.751, 3.068, 17.106], [-0.762, 9.197, 17.107], [0.39, 0.804, 17.926], [0.39, 6.921, 17.929], [2.654, 6.921, 17.929], [-1.903, 6.933, 17.926], [1.523, 9.193, 18.743], [1.523, 3.073, 18.739], [-0.75, 4.658, 18.75], [-0.761, 10.786, 18.749], [1.523, 5.395, 19.58], [-3.035, 5.397, 19.551], [-0.755, 2.328, 19.554], [-0.756, 8.456, 19.555]]}, "structure_relaxed_in_r2scan": {"lattice_angstrom": [[4.557, 6.128, 0.0], [-4.557, 6.128, 0.0], [-3.037, -1.772, 35.864]], "species": ["Cr", "Cr", "Cr", "Cr", "Cr", "Cr", "Cr", "Cr", "Cr", "Cr", "Cr", "Cr", "Ge", "Ge", "Ge", "Ge", "Cr", "Cr", "Cr", "Cr", "O", "O", "O", "Ga", "Ga", "Ga", "O", "O", "O", "Ga", "Ga", "Ga", "O", "O", "O", "O", "O", "O", "Ga", "Ga", "Ga", "O", "O", "O", "Ga", "Ga", "Ga", "O", "O", "O", "O", "O", "O", "Ga", "Ga", "Ga", "O", "O", "O", "Ga", "Ga", "Ga", "O", "O", "O", "O", "O", "O", "Ga", "Ga", "Ga", "O", "O", "O", "Ga", "Ga", "Ga", "O", "O", "O", "O", "O", "O", "Ga", "Ga", "Ga", "O", "O", "O", "Ga", "Ga", "Ga", "O", "O", "O", "O", "O", "O", "Ga", "Ga", "Ga", "O", "O", "O", "Ga", "Ga", "Ga", "O", "O", "O", "O", "O", "O", "Ga", "Ga", "Ga", "O", "O", "O", "Ga", "Ga", "Ga", "O", "O", "O", "O", "O", "O", "Ga", "Ga", "Ga", "O", "O", "O", "Ga", "Ga", "Ga", "O", "O", "O", "Cr", "Cr", "Cr", "Cr", "Ge", "Ge", "Ge", "Ge", "Cr", "Cr", "Cr", "Cr", "Cr", "Cr", "Cr", "Cr", "Cr", "Cr", "Cr", "Cr", "Ge", "Ge", "Ge", "Ge", "Cr", "Cr", "Cr", "Cr", "Cr", "Cr", "Cr", "Cr", "Cr", "Cr", "Cr", "Cr", "Ge", "Ge", "Ge", "Ge"], "cartesian_positions_angstrom": [[2.276, 7.913, -15.493], [-2.275, 7.914, -15.494], [0.001, 3.363, -15.457], [0.0, 9.518, -15.442], [-1.115, 5.612, -14.68], [1.116, 5.611, -14.68], [-3.442, 5.611, -14.619], [3.443, 5.611, -14.619], [0.0, 7.867, -13.905], [2.284, 3.457, -13.836], [-2.284, 3.457, -13.835], [0.0, 1.711, -13.82], [2.256, 7.3, -13.064], [-2.255, 7.3, -13.065], [0.001, 3.976, -12.886], [0.0, 10.036, -12.765], [0.0, 6.314, -12.409], [-2.287, 5.047, -12.228], [2.29, 5.047, -12.228], [0.001, 0.218, -12.218], [-3.18, 6.111, -10.731], [3.182, 6.111, -10.731], [0.0, 6.41, -10.596], [-1.521, 3.471, -10.335], [1.522, 3.472, -10.335], [-0.0, 9.465, -10.2], [0.0, 2.377, -9.99], [-1.569, 8.484, -9.893], [1.569, 8.484, -9.893], [-1.537, 6.624, -9.443], [1.537, 6.625, -9.443], [0.0, 0.487, -9.406], [-1.516, 4.728, -8.819], [1.517, 4.729, -8.818], [0.0, 10.772, -8.799], [-3.056, 6.766, -8.116], [3.056, 6.767, -8.116], [0.0, 6.778, -8.068], [-0.0, 4.863, -7.442], [3.033, 4.824, -7.434], [-3.033, 4.824, -7.434], [0.0, 2.946, -7.121], [-1.522, 9.062, -7.085], [1.522, 9.062, -7.085], [3.045, 8.098, -6.792], [-3.044, 8.098, -6.792], [-0.0, 8.094, -6.77], [-1.523, 5.206, -6.26], [0.0, 11.332, -6.267], [1.523, 5.206, -6.26], [3.041, 7.62, -5.025], [-0.0, 7.616, -5.009], [-3.041, 7.62, -5.025], [-1.519, 4.751, -4.484], [0.0, 10.878, -4.484], [1.519, 4.751, -4.484], [-1.519, 9.885, -4.196], [0.0, 3.757, -4.196], [1.519, 9.885, -4.196], [-1.519, 7.976, -3.866], [0.0, 1.848, -3.866], [1.519, 7.976, -3.866], [-1.519, 6.085, -3.178], [0.0, 12.213, -3.178], [1.519, 6.085, -3.178], [3.038, 8.141, -2.462], [0.0, 8.141, -2.462], [-3.038, 8.141, -2.462], [3.038, 6.251, -1.775], [0.0, 6.251, -1.775], [-3.038, 6.251, -1.775], [3.038, 4.341, -1.445], [0.0, 4.341, -1.445], [-3.038, 4.341, -1.445], [-1.519, 3.348, -1.156], [0.0, 9.476, -1.156], [1.519, 3.348, -1.156], [-1.519, 6.604, -0.616], [0.0, 0.476, -0.616], [1.519, 6.604, -0.616], [-1.519, 2.88, 0.616], [0.0, 9.008, 0.616], [1.519, 2.88, 0.616], [-1.519, 6.136, 1.156], [0.0, 0.008, 1.156], [1.519, 6.136, 1.156], [3.038, 5.143, 1.445], [0.0, 5.143, 1.445], [-3.038, 5.143, 1.445], [-1.519, 9.361, 1.775], [0.0, 3.233, 1.775], [1.519, 9.361, 1.775], [-1.519, 7.471, 2.462], [0.0, 1.343, 2.462], [1.519, 7.471, 2.462], [-1.519, 3.399, 3.178], [0.0, 9.527, 3.178], [1.519, 3.399, 3.178], [3.038, 7.636, 3.866], [0.0, 7.636, 3.866], [-3.038, 7.636, 3.866], [3.038, 5.727, 4.196], [0.0, 5.727, 4.196], [-3.038, 5.727, 4.196], [-1.519, 4.734, 4.484], [0.0, 10.861, 4.484], [1.519, 4.734, 4.484], [-1.522, 7.991, 5.025], [0.003, 1.864, 5.025], [1.519, 7.996, 5.009], [-1.514, 4.28, 6.261], [-0.005, 10.409, 6.261], [1.519, 4.282, 6.267], [1.519, 7.52, 6.771], [-1.525, 7.516, 6.792], [0.007, 1.388, 6.793], [3.042, 6.552, 7.084], [-0.003, 6.552, 7.084], [-3.038, 6.54, 7.121], [3.043, 4.661, 7.435], [-0.005, 4.661, 7.435], [-3.038, 4.623, 7.442], [1.52, 8.836, 8.069], [0.018, 2.719, 8.118], [-1.536, 8.847, 8.117], [1.52, 4.842, 8.801], [0.003, 10.885, 8.818], [-1.521, 4.757, 8.819], [1.52, 2.871, 9.408], [-1.501, 2.862, 9.445], [-0.018, 8.99, 9.446], [3.089, 7.13, 9.896], [-0.049, 7.13, 9.896], [-3.037, 7.109, 9.99], [1.52, 6.149, 10.202], [-1.516, 6.014, 10.336], [-0.001, 12.142, 10.336], [1.52, 9.204, 10.599], [0.144, 3.375, 10.734], [-1.66, 9.503, 10.734], [1.522, 3.144, 12.22], [-0.747, 4.442, 12.23], [-0.768, 10.571, 12.23], [1.522, 9.305, 12.41], [1.52, 5.58, 12.77], [-3.036, 5.514, 12.888], [-0.734, 8.319, 13.068], [-0.781, 2.191, 13.068], [-3.036, 7.779, 13.822], [-0.752, 6.034, 13.838], [3.794, 6.034, 13.837], [1.521, 7.751, 13.908], [2.636, 3.88, 14.622], [0.406, 3.88, 14.622], [-1.921, 3.879, 14.682], [0.406, 10.007, 14.682], [1.521, 6.1, 15.445], [-3.036, 6.128, 15.46], [-0.754, 7.705, 15.496], [-0.76, 1.577, 15.496], [1.521, 8.446, 16.309], [1.521, 2.325, 16.276], [-0.757, 5.393, 16.308], [3.8, 5.393, 16.308], [-3.036, 4.649, 17.116], [1.521, 4.631, 17.113], [-0.751, 3.072, 17.096], [-0.764, 9.2, 17.096], [0.397, 0.802, 17.932], [0.397, 6.916, 17.934], [2.646, 6.916, 17.934], [-1.912, 6.93, 17.932], [1.521, 9.198, 18.75], [1.521, 3.087, 18.753], [-0.751, 4.647, 18.77], [-0.763, 10.774, 18.77], [1.521, 5.393, 19.591], [-3.036, 5.401, 19.557], [-0.757, 2.326, 19.559], [-0.758, 8.454, 19.559]]}}], "notes_on_the_results": {"notes": ["the valence edge is the highest level on the k-mesh, without spin–orbit coupling, so the gap and the hole barrier may be a little over this method's converged values"]}, "run_times": ["structure search with the learned potential PET-MAD, 2 runs (180 to 265 atoms): 795 to 1,766 s each on 16 vCPUs (AMD EPYC, Intel Xeon).", "r²SCAN relaxation (180 atoms): 338 s on 16 vCPUs (Intel Xeon).", "r²SCAN single point (180 atoms): 769 s on 16 vCPUs (AMD EPYC)."]}